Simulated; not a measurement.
{"formula": "La6RhO12", "space_group": "R-3", "property": "electronic permittivity and Born charges", "method": {"name": "HSE06 perturbation theory, with the ions held, on the structure from r²SCAN, in its magnetic order", "program": "dft", "known_error": "In our tests of HSE06 on 15 magnetic insulators, beside four in which it gave no value or didn't finish, the electronic permittivity was typically 6% from the measured one, and no crystal's mean error was much over 10%, except in two compounds of Eu, whose values were 20 and 51% too high, but no tested crystal had a moment on a 4d or 5d metal."}, "notes": ["The indices and the reflectance, at normal incidence, hold well below the gap and above the vibrations, and the polarisability is by Clausius and Mossotti's relation. A single permittivity is a mean over directions, and the single index and the reflectance follow from the mean electronic permittivity. The principal indices are listed lowest first, and the birefringence is their spread.", "Tensors have x along a and y in the plane of a and b, and a Born tensor is that of the atom at its site's listed position, with a row for each direction of the field. An element's sites are numbered in the structure's order.", "The structure's stability wasn't tested in HSE06.", "The remaining notes are on the crystal's structure and ground state.", "r²SCAN can choose the wrong magnetic order, or give one to a crystal that really has none."], "caution": "Some of these results are doubtful; see the notes after them.", "structure": {"cell": {"a": 10.286, "c": 9.934}, "sites": [["La", "18f", 0.0486, 0.2566, 0.6489], ["Rh", "3a", 0, 0, 0], ["O", "18f", 0.0381, 0.2281, 0.4052], ["O", "18f", 0.0428, 0.178, 0.894]], "relaxed_in": "r²SCAN", "starting_structure": "a calculated one from the Alexandria database"}, "values": {"electronic_permittivity": 5.35, "refractive_index": 2.31, "principal_refractive_indices": [2.241, 2.348, 2.348], "birefringence": 0.107, "reflectance_below_the_gap": 0.157, "electronic_polarisability_Å3_per_formula_unit": 42.9, "electronic_permittivity_tensor": [[5.51, 0, 0], [0, 5.51, 0], [0, 0, 5.02]], "born_charges_e": [{"site": "La", "mean": 4.35, "tensor": [[4.46, 0.35, -0.38], [0.34, 4.38, -0.5], [-0.5, 0.19, 4.22]]}, {"site": "Rh", "mean": 7.67, "tensor": [[8.26, -0.2, 0], [0.2, 8.26, 0], [0, 0, 6.49]]}, {"site": "O1", "mean": -2.89, "tensor": [[-3.23, -0.17, -0.19], [-0.14, -2.75, 0.03], [-0.08, -0.16, -2.69]]}, {"site": "O2", "mean": -2.74, "tensor": [[-1.9, 0.79, -0.31], [0.7, -3.72, 1.26], [-0.44, 1.45, -2.62]]}]}, "ground_state": {"method": "r²SCAN", "program": "dft", "energy_above_hull_meV_per_atom": 45, "magnetic_order": "ferromagnetic", "kind_of_order_is_decided_in_this_method": false}, "notes_on_the_results": {"notes": ["Where the gap without exact exchange is narrow or closed, as it is here, HSE06's electronic permittivity can be far off.", "The remaining notes are on the crystal's structure and ground state.", "The magnetic order is undecided, since the lowest states are too close to rank with confidence.", "The gap depends on the order: in r²SCAN and on the same k-points, another state, with opposed spins and no net moment, has a gap that is 0.06 eV wider.", "Without a U, the gap in r²SCAN of a compound with moments on an open d shell can be several times too narrow.", "The ground state leaves out spin–orbit coupling, which is strong on Rh, and can change or remove the moments, and with them the order and any gap."]}, "run_times": {"this_property": ["HSE06 single point (19 atoms, 54 k-points, spin-polarised): 72 s on 16 vCPUs (AMD EPYC).", "HSE06 DFPT permittivity and Born charges with their ground state (19 atoms, 54 k-points, further k-points of its own for the field's response, spin-polarised): 8.9 min on 32 vCPUs (Intel Xeon).", "Together these used 5.1 vCPU-hours."]}}